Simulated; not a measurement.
{"film": "amorphous In–Ga–Zn oxide (In:Ga:Zn = 1:3:6)", "defect": "one added H", "method": "Plane-wave PAW DFT in VASP 6.6.1, with the potentials In_d, Ga_d_GW, Zn, O and H, at 450 eV, in a periodic amorphous cell of about 72 metal atoms, made self-consistent at the one k-point (¼, ¼, ¼). Each run begins with a rough one in PBEsol, which in a charged cell gives a BRMIX warning, as it starts from neutral atoms. Every run is a single point at a structure that r²SCAN relaxed in our DFT code, in a cell that a learned potential had quenched. A defect's structure is a minimum from a search about one site. It needn't be the lowest there, nor its charge the stable one. The cell has one defect for about 100 O, and a uniform background cancels any charge. Its O are matched to the perfect film's by the least movement, which also names any vacant site, and a distance from the defect is from the nearest of that site and its H. r²SCAN and LAK are meta-GGAs, and HSE06 is a screened hybrid. A quadrupole coupling, as NMR sees it, is C_Q = eQV_zz/h, where V_zz is the largest principal value in size of the electric field gradient at the nucleus, with the atoms at rest and no spin. η is that tensor's asymmetry, from 0 to 1, and near 1 the sign of C_Q means little. Q is 2.85783 for ²H, −25.58 for ¹⁷O, 772 for ¹¹⁵In, 107 for ⁷¹Ga and 122 for ⁶⁷Zn, in mb (Pyykkö, Mol. Phys. 116, 1328, 2018), the last good to 8%. The cores are frozen, so their polarisation is left out. The atoms described are any H, any hydroxyl's O, the nearest metal to any H on metal and, where electrons are trapped, the nearby metal or pair of metals whose spheres gain most s electrons in r²SCAN. Beside an H, those must also match the metals that hold the electrons in our DFT code. If that leaves no O or no metal, the most changed one is added, which is that within 4 Å whose 1s level the defect moves most, up or down. In, Ga and Zn count as bonded to O within 2.65, 2.35 and 2.5 Å, and to H within 2.45, 2.2 and 2.25, and H to O within 1.3.", "film's_making": "The film is modelled by 8 cubic, periodic and stoichiometric cells of 154 atoms, with no surface and no hydrogen of their own. A learned potential cooled each from a melt, at 10 K/ps from 1,900 to 700 K, at no pressure. r²SCAN relaxed the cells to zero pressure, though a cube keeps a shear stress of about 1 GPa, and aged them: it put a vacancy (neutral, and +2) or a proton at each O, or a hydride beside each metal atom, relaxed, undid that and relaxed again, and kept any form that was over 0.04 eV lower with no O–O or metal–metal bond. A wider search can still find lower ones. A sputtered or ALD film isn't made so, and its structure may differ.", "known_errors": "Against PySCF's r²SCAN with all electrons in 11 small molecules, the gradients at In, Ga and Zn were on average 10 to 12% too small with the usual potentials, and 2 to 4% with semicore ones, which free the next s and p shells. With either they were about 4% too small at O, and 3% too large at H. In four cells of amorphous InGaZnO₄, semicore potentials raised In's by 10%, Ga's by 9% and Zn's by 4%. No value here is corrected for that. In five defects' cells with the usual potentials, a cutoff of 600 eV or four k-points moved an element's in r²SCAN by under 1% on average. No larger cell was tried, and no second code has repeated a film.", "lab_check": "Against seven measured couplings of Zn, Ga and O in crystalline oxides and hydroxides, r²SCAN's median miss was 20%, which misses our bar of 15%, LAK's 20% and HSE06's 18%. r²SCAN's were 20 to 26% too small at three Ga, 43% at the one Zn, and up to 17% too large at three O. With semicore potentials, which we tried afterwards, its median miss was 18%. We found none at In or H, or in a film.", "series": "Quadrupole couplings: added H atoms in amorphous In–Ga–Zn oxide (In:Ga:Zn = 1:3:6)", "cell": {"name": "cell 5, site 132", "atoms_with_no_defect": "In7 Ga21 Zn42 O84", "side_Å": 12.36, "film's_density_g/cm³": 5.44}, "charge": "+1", "hydrogen_is": "a hydroxyl", "atoms_within_4_Å_of_the_defect_or_described_below,_by_their_numbers_in_this_cell,_xyz_in_Å": "H 154: 0.00 0.00 0.00; O 94: 0.78 -0.50 0.43; O 81: -1.18 0.77 -0.52; Ga 22: 0.40 -2.32 0.21; Ga 19: -0.21 1.90 -1.65; Zn 65: -1.70 1.44 1.32; Zn 69: 2.71 0.14 0.21; O 135: -0.19 1.10 2.57; Ga 14: 0.22 -0.72 2.77; O 138: -0.75 -2.07 1.88; O 70: 0.31 0.67 -2.93; O 124: 1.63 -2.32 -1.45; Zn 53: 1.73 -0.74 -2.58; O 129: 2.83 0.68 -1.66; Zn 38: 1.47 2.15 2.23; In 6: -2.89 0.35 -1.87; O 115: 2.01 -1.10 2.78; O 136: 2.86 2.04 0.84; O 132: -3.42 -1.14 -0.34; Zn 48: -2.33 -2.54 -1.21; O 116: -1.74 -1.66 -2.80; O 88: -1.47 3.29 0.82; O 117: -0.64 -3.58 -0.73; O 141: 0.86 3.37 -1.31; O 148: 1.52 -3.46 1.11; Zn 66: 2.64 2.65 -1.35; Zn 63: -3.49 -1.09 1.59", "nuclei": [{"nucleus": "²H of atom 154", "is": "a hydroxyl's H", "neighbours_(and_how_many_O_each_metal_has)": "nearest O at 1.022 and 1.51 Å; its O has Ga at 1.87 Å (5 O), Zn at 2.05 Å (4 O)", "C_Q_MHz": {"r²SCAN": 0.147, "LAK": 0.142, "HSE06": 0.146}, "η": {"r²SCAN": 0.1, "LAK": 0.1, "HSE06": 0.1}}, {"nucleus": "¹⁷O of atom 94", "is": "a hydroxyl's O", "neighbours_(and_how_many_O_each_metal_has)": "Ga at 1.87 Å (5 O), Zn at 2.05 Å (4 O); H at 1.022 Å", "from_the_defect_Å": 1.02, "in_the_perfect_film": "Ga at 1.85 Å (5 O), Zn at 1.93 Å (4 O), Ga at 1.96 Å (5 O)", "moved_from_there_Å": 0.33, "in_the_perfect_film_in_r²SCAN": {"C_Q_MHz": 4.54, "η": 0.53}, "C_Q_MHz": {"r²SCAN": 5.07, "LAK": 5.09, "HSE06": 5.15}, "η": {"r²SCAN": 0.41, "LAK": 0.49, "HSE06": 0.42}}, {"nucleus": "⁷¹Ga of atom 14", "is": "the most changed metal within 4 Å", "neighbours": "O at 1.82, 1.88, 1.89 and 1.89 Å; nearest metal Ga at 3.02 Å", "from_the_defect_Å": 2.87, "in_the_perfect_film": "O at 1.89, 1.91, 1.93, 1.96 and 1.97 Å; nearest metal Ga at 2.86 Å", "moved_from_there_Å": 0.37, "in_the_perfect_film_in_r²SCAN": {"C_Q_MHz": -13.3, "η": 0.73}, "C_Q_MHz": {"r²SCAN": 9.7, "LAK": 9.8, "HSE06": 10.0}, "η": {"r²SCAN": 0.67, "LAK": 0.67, "HSE06": 0.66}}], "other_atoms_within_4_Å": {"columns": "the atom (and its neighbours), its distance from the defect in Å, C_Q in MHz in the perfect film in r²SCAN, the same here in r²SCAN, LAK and HSE06, and η here in r²SCAN", "rows": ["O 81 (InGaZn) 1.51 5.27 3.88 3.69 3.98 0.17", "Ga 22 (5 O) 2.37 -16.5 -15.2 -15.3 -15.8 0.88", "Ga 19 (4 O) 2.52 20.8 17.9 18.0 18.6 0.74", "Zn 65 (4 O) 2.59 10.8 -15.4 -15.5 -15.9 0.19", "Zn 69 (4 O) 2.72 -16.2 -14.2 -14.4 -14.8 0.64", "O 135 (InGaZn2) 2.80 -2.02 -2.08 -2.07 -2.11 0.49", "O 138 (Ga3) 2.90 3.71 4.95 4.68 5.13 0.50", "O 70 (GaZn3) 3.02 -3.45 -3.43 -3.27 -3.57 0.18", "O 124 (Ga2Zn2, was Ga2Zn) 3.19 3.22 -3.20 -2.99 -3.36 0.76", "Zn 53 (4 O) 3.19 18.3 18.5 18.9 18.8 0.68", "O 129 (Zn4) 3.35 1.60 1.62 1.54 1.67 0.89", "Zn 38 (4 O) 3.43 -19.0 -15.0 -15.2 -15.6 0.42", "In 6 (6 O) 3.46 273 222 220 234 0.82", "O 115 (Ga2Zn) 3.60 4.39 4.82 4.48 5.02 0.39", "O 136 (InZn4) 3.61 1.35 1.27 1.33 1.26 0.30", "O 132 (InGaZn2) 3.62 3.10 2.89 2.78 3.00 0.32", "Zn 48 (4 O) 3.65 23.7 23.9 24.4 24.1 0.55", "O 116 (InGaZn2) 3.69 4.81 4.91 4.51 5.16 0.50", "O 88 (Ga2Zn) 3.70 5.12 5.21 4.81 5.42 0.65", "O 117 (Ga2Zn2) 3.71 3.64 3.85 3.74 3.95 0.49", "O 141 (GaZn2) 3.72 -5.32 -5.08 -4.90 -5.17 0.91", "O 148 (Ga2Zn) 3.94 4.74 5.12 4.79 5.29 0.51", "Zn 66 (4 O) 3.98 24.8 27.3 28.0 27.7 0.26", "Zn 63 (4 O) 3.99 -22.7 -22.5 -22.7 -23.5 0.75"]}, "run_times": ["r²SCAN ground state, with core levels and field gradients, in VASP, 2 runs (154 to 155 atoms): 415 to 549 s each on 16 vCPUs (AMD EPYC).", "LAK ground state, with core levels and field gradients, in VASP (155 atoms): 1,007 s on 16 vCPUs (AMD EPYC).", "HSE06 ground state, with core levels and field gradients, in VASP (155 atoms): 2,672 s on 16 vCPUs (AMD EPYC)."]}